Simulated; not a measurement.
{"formula": "C3H5AgOS2", "space_group": "P2_1/c", "property": "one free layer's structure and bands, and the energy to peel it off the crystal", "method": {"name": "r²SCAN+rVV10, with HSE06 for the gap that is marked so", "program": "dft", "known_error": "In our tests its exfoliation energies lay within the wide scatter of measurements for three crystals and 35% under the one measurement for a fourth, the gaps of 11 monolayers were on average a fifth narrower than tunnelling spectra give on a substrate (which itself narrows them), and the ionisation energies of three dichalcogenides were within 0.15 eV of the usual values on a substrate, so that with the narrow gaps their affinities came out 0.4 to 0.6 eV too large, while wide-gap BN's ionisation energy was 1.5 eV too small. Those tests were all without HSE06."}, "notes": ["X lies along the layer's a, and Y along its b.", "Here k is in the reciprocal vectors of the layer's cell.", "The layer's values leave out spin–orbit coupling.", "The shortest contact between the crystal's layers is H–H.", "The layer was relaxed with about 14 Å of vacuum between its images, keeping its symmetry, and wasn't tested for distortions or unstable vibrations. Its cell is converged to about 0.3% by its stress, with any steps made between relaxations in fixed cells.", "The space group and the ground state are the bulk crystal's, as are the sizes of the errors in the later notes, though their warnings about the method hold for the layer too.", "The remaining notes are on the crystal's structure and ground state.", "r²SCAN+rVV10 puts Cu's and Ag's filled d levels too high, so such a compound's gap is typically 0.6 to 1.1 eV too narrow, and can close."], "caution": "Some of these results are doubtful; see the notes after them.", "values": {"exfoliation_energy_meV_per_Å2": 11.7, "exfoliation_energy_meV_per_atom": 12, "layer_band_gap_eV": 1.97, "layer_gap_is_direct": null, "layer_least_direct_gap_eV": 1.98, "layer_least_direct_gap_at": "a point near k = (0.03, 0.38)", "layer_band_gap_hse06_eV": 2.75, "layer_ionisation_energy_eV": 3.96, "layer_electron_affinity_eV": 1.99, "layer_magnetic_order": "none", "layer_thickness_between_outermost_nuclei_Å": 12.33, "layer_strain_when_freed_percent": {"least": -1.9, "greatest": 0.2}, "layer_spacing_in_the_crystal_Å": 11.88, "shortest_contact_between_layers_Å": 2.1}, "structure": {"free_layer": {"layer_group_in_its_standard_setting": "p2_1/b11", "cell": {"a": 6.069, "b": 7.687, "gamma": 90.0}, "columns": ["element", "x", "y", "height_Å"], "atoms": [["Ag", 0.1306, 0.6048, -0.95], ["Ag", 0.3694, 0.1048, -0.95], ["Ag", 0.6306, 0.8952, 0.95], ["Ag", 0.8694, 0.3952, 0.95], ["H", 0.6579, 0.4714, -6.167], ["H", 0.8421, 0.9714, -6.167], ["H", 0.6676, 0.1524, -5.893], ["H", 0.8324, 0.6524, -5.893], ["H", 0.6188, 0.9558, -5.026], ["H", 0.8812, 0.4558, -5.026], ["H", 0.0207, 0.1938, -4.644], ["H", 0.4793, 0.6938, -4.644], ["H", 0.5175, 0.4924, -3.817], ["H", 0.9825, 0.9924, -3.817], ["H", 0.0175, 0.0076, 3.817], ["H", 0.4825, 0.5076, 3.817], ["H", 0.5207, 0.3062, 4.644], ["H", 0.9793, 0.8062, 4.644], ["H", 0.1188, 0.5442, 5.026], ["H", 0.3812, 0.0442, 5.026], ["H", 0.1676, 0.3476, 5.893], ["H", 0.3324, 0.8476, 5.893], ["H", 0.1579, 0.0286, 6.167], ["H", 0.3421, 0.5286, 6.167], ["C", 0.7468, 0.0414, -5.414], ["C", 0.7532, 0.5414, -5.414], ["C", 0.6027, 0.6005, -4.305], ["C", 0.8973, 0.1005, -4.305], ["C", 0.6544, 0.7816, -2.359], ["C", 0.8456, 0.2816, -2.359], ["C", 0.1544, 0.7184, 2.359], ["C", 0.3456, 0.2184, 2.359], ["C", 0.1027, 0.8995, 4.305], ["C", 0.3973, 0.3995, 4.305], ["C", 0.2468, 0.4586, 5.414], ["C", 0.2532, 0.9586, 5.414], ["O", 0.7416, 0.6823, -3.312], ["O", 0.7584, 0.1823, -3.312], ["O", 0.2416, 0.8177, 3.312], ["O", 0.2584, 0.3177, 3.312], ["S", 0.1145, 0.3402, -2.396], ["S", 0.3855, 0.8402, -2.396], ["S", 0.6589, 0.3464, -1.181], ["S", 0.8411, 0.8464, -1.181], ["S", 0.1589, 0.1536, 1.181], ["S", 0.3411, 0.6536, 1.181], ["S", 0.6145, 0.1598, 2.396], ["S", 0.8855, 0.6598, 2.396]], "relaxed_in": "r²SCAN+rVV10"}, "bulk_crystal": {"cell": {"a": 12.277, "b": 6.184, "c": 7.672, "beta": 104.67}, "sites": [["Ag", "4e", 0.0821, 0.1237, 0.4255], ["H", "4e", 0.3173, 0.5167, 0.6404], ["H", "4e", 0.393, 0.0119, 0.9732], ["H", "4e", 0.4043, 0.6109, 0.2109], ["H", "4e", 0.4924, 0.6633, 0.0654], ["H", "4e", 0.507, 0.6817, 0.763], ["C", "4e", 0.1963, 0.6508, 0.3005], ["C", "4e", 0.3594, 0.6051, 0.5525], ["C", "4e", 0.4463, 0.7621, 0.6541], ["O", "4e", 0.2753, 0.7376, 0.433], ["S", "4e", 0.0971, 0.6665, 0.6943], ["S", "4e", 0.2014, 0.1131, 0.7432]], "relaxed_in": "r²SCAN+rVV10", "starting_structure": "a measured one from the Crystallography Open Database"}}, "ground_state": {"method": "r²SCAN+rVV10", "program": "dft", "energy_above_hull_meV_per_atom": 168, "magnetic_order": "none"}, "notes_on_the_results": {"notes": ["The layer's gap comes out indirect, with its valence top at a point near k = (0.03, 0.38) and its conduction bottom at Y, but by under 0.1 eV, too little for the method to settle.", "In HSE06, by the DFT code, at the same positions and without spin–orbit coupling, the layer's gap is 2.75 eV, direct or nearly so. The crystal's gap in HSE06 is 2.79 eV."]}, "run_times": {"this_property": ["r²SCAN+rVV10 single point, 8 runs (48 atoms): from 8 s to 13 s (both of those: 12 k-points, cell with vacuum) on 16 vCPUs (AMD EPYC), summing to 88 s.", "r²SCAN+rVV10 relaxation in a fixed cell, 6 runs (48 atoms): from 21 s (12 k-points, cell with vacuum, 5 steps) to 38 s (36 k-points, 12 steps) on 16 vCPUs (AMD EPYC), summing to 3.0 min.", "r²SCAN+rVV10 single point with band energies, 6 runs (48 atoms, 12 k-points, cell with vacuum): from 24 s (bands at 20 k-points) to 29 s (bands at 26 k-points) on 16 vCPUs (AMD EPYC), summing to 2.6 min.", "HSE06 single point with band energies, 2 runs (48 atoms): 30 s (18 k-points, bands at 3 k-points) and 45 s (9 k-points, bands at 2 k-points, cell with vacuum) on 32 vCPUs (AMD EPYC).", "Together these used 2.6 vCPU-hours."]}}